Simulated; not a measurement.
{"formula": "RhPt8Ga6", "space_group": "R-3", "property": "optical response and colour of a metal", "method": {"name": "r²SCAN", "program": "dft", "known_error": "In our tests on 21 metals, its reflectance near 633 nm missed the measured one by 4 percentage points in the median, but by 19 to 28 in copper, TiN and AuAl₂, and in an earlier test by 38 in VN."}, "notes": ["The spectrum is that of independent particles, without local fields or spin–orbit coupling. The free electrons' damping isn't calculated, but taken as 0.1 eV. The transitions between bands are smeared by 0.1 eV, and their lifetimes, which would smooth peaks and dips, are left out.", "A reflectance is a flat surface's at normal incidence, and the colour is that of its mirror reflection in daylight. They and ε are means over polarisations. The film is free-standing and has that mean ε, and the sunlight is AM1.5G. The sphere is far smaller than the wavelength, and a value for a range is a mean over photon energy.", "The lowest plasmon is taken as the first energy at which ε₁ rises through zero with an ε₂ under 2, or under 5 if that zero is sharp. The strongest peak of energy loss can lie far higher. Over 8 eV ε₁ often grazes zero, so the plasmon can be many eV wide, and another zero could have counted. Its energy hasn't been tested against measurement."], "values": {"unscreened_plasma_energy_of_free_electrons_eV": 5.01, "least_unscreened_plasma_energy_over_polarisations_eV": 4.88, "polarisation_of_plasmon_and_onset": "none, as they are those of the mean ε", "lowest_plasmon_eV": 20.18, "interband_onset_eV": null, "reflectance_percent": {"450 nm": 51, "550 nm": 55, "633 nm": 58, "650 nm": 59}, "permittivity_at_633_nm": {"ε1": -4.9, "ε2": 18}, "interband_ε2": {"0.5 eV": 60, "0.75 eV": 42, "1 eV": 27, "1.25 eV": 24, "1.5 eV": 24, "2 eV": 18, "3 eV": 11, "5 eV": 7.5}, "plasmonic_quality_−ε1/ε2_at_633_nm": 0.27, "colour_CIELAB": {"L*": 79, "a*": 0, "b*": 4, "C*": 4}, "sunlight_absorbed_by_an_opaque_piece_percent": 38, "daylight_through_a_10_nm_film_percent": 26, "width_of_hyperbolic_range_eV": 0.0, "absorption_of_a_small_sphere_in_water_um2_per_um3": {"400 to 700 nm": 18, "700 to 1350 nm": 5.4}, "mean_interband_ε2_from_800_to_2500_nm": 33}, "structure": {"cell": {"a": 7.234, "c": 15.627}, "sites": [["Rh", "3a", 0, 0, 0], ["Pt", "6c", 0, 0, 0.333], ["Pt", "18f", -0.0001, 0.3376, 0.891], ["Ga", "18f", 0, 0.6728, 0.9364]], "relaxed_in": "r²SCAN", "starting_structure": "a calculated one from the Alexandria database"}, "ground_state": {"method": "r²SCAN", "program": "dft", "energy_above_hull_meV_per_atom": 58, "magnetic_order": "none"}, "notes_on_the_results": {"notes": ["The free electrons' plasma energy is 5.01 eV (4.9 across c and 5.2 along c). The mean ε₁ first rises through zero at 3.74 eV, but with an ε₂ of 9.3 that is too damped to count as a plasmon. The lowest zero that is sharp, or has little loss, is the plasmon at 20.18 eV.", "The mean ε₂ of the transitions between bands is already over 1 at 0.3 eV, the lowest energy that is looked at, so no onset is given. A clear window, in which it stays under 1 just above the plasmon, is looked for only where the plasmon lies under 5 eV.", "The absorption of a small sphere of it in water has no strong, clear peak between 0.5 and 5 eV, but rises to 63 μm² per μm³ by 5 eV. The sphere's plasmon needs ε₁ near −3.5 and a small ε₂.", "From 4.01 eV to 4.75 eV, ε₁ is negative for one polarisation and positive for another, and that is the widest of several such stretches. But to count as hyperbolic it has to be larger in size than ε₂ in both, and no such range is 0.05 eV wide. Within that stretch it comes nearest at 4.62 eV, where ε is −0.44 + 8.2i across c and 0.49 + 8.8i along c."]}, "run_times": {"this_property": ["r²SCAN single point with independent-particle optics (15 atoms, 324 k-points, 238 bands, k·p interpolation between the k-points): 2.1 min on 16 vCPUs (Intel Xeon)."]}}